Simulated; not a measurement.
{"formula": "CuInGa", "space_group": "F-43m", "property": "plasma frequency and Fermi velocity", "method": {"name": "r²SCAN", "program": "The DFT code and BoltzTraP2 26.3.1", "known_error": "In our tests on 28 metals, its plasma frequencies missed the measured ones by 13% in the median and were mostly too high, most of all in the magnets Fe and FeSn, at 1.7 and 2.6 times the measured."}, "notes": ["BoltzTraP2 interpolated the bands from 120 irreducible k-points. The sums over the Fermi surface are at 300 K, without spin–orbit coupling. The plasma frequency is Drude's, unscreened. All electrons are taken to have one mean free path λ, which isn't calculated. Correlations that make electrons heavier are left out."], "values": {"plasma_frequency_eV": 8.78, "rms_fermi_velocity_1e5_m_per_s": 13.2, "resistivity_times_mean_free_path_1e-16_ohm_m2": 8.61}, "structure": {"cell": {"a": 6.044}, "sites": [["Cu", "4a", 0, 0, 0], ["In", "4c", 0.25, 0.25, 0.25], ["Ga", "4d", 0.75, 0.75, 0.75]], "relaxed_in": "r²SCAN", "starting_structure": "a calculated one from the Alexandria database"}, "ground_state": {"method": "r²SCAN", "program": "dft", "energy_above_hull_meV_per_atom": 37, "magnetic_order": "none"}, "notes_on_the_results": {"notes": ["On their own k-mesh, these sums have 0.31 states per eV and atom at the Fermi level."]}, "run_times": {"this_property": ["r²SCAN single point with band energies, 3 runs (3 atoms, 9×9×9 k-mesh): from 7 s (bands at 56 k-points) to 14 s (bands at 320 k-points) on 4 vCPUs (Intel Xeon), summing to 30 s.", "BoltzTraP2, band interpolation and Boltzmann transport, 2 runs (3 atoms, 4 bands): 9 s (120 irreducible k-points) and 12 s (56 irreducible k-points) on 4 vCPUs (Intel Xeon).", "Together these used 3.4 vCPU-minutes."]}}